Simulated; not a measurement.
{"formula": "Sr2HIO6", "space_group": "P1", "property": "relaxed structure and formation energy", "method": {"name": "r²SCAN", "program": "dft", "known_error": "On oxides and halides in our tests, it missed measured formation enthalpies by 0.07 eV per atom and volumes by 1% on average. Its competing phases and elements may have used any of our builds. Put on one zero, their energies agreed within 0.13 meV per atom in nine of ten, but about one magnetic run in fifty ended in another state."}, "notes": ["A learned potential took the relaxation's first steps, and DFT finished it. No distortion of lower symmetry was looked for, except any that an order of spins or orbitals brings, so the crystal may be unstable against one.", "The values with spin–orbit coupling rest on a further run, with no atom moved. All the others leave it out.", "The hull is built from a list of measured and predicted phases of these elements, in the same method. Most of those were relaxed by a learned potential and then loosely by DFT, which in a few left the potential's cell as it was.", "A label such as Sr1 counts that element's sites, in the structure's order.", "Our list of phases has no other structure of this formula, so none was compared.", "The gap in r²SCAN is typically 20 to 30% too narrow, by our tests."], "values": {"formation_energy_eV_per_atom": -1.747, "energy_above_hull_meV_per_atom": 19, "cohesive_energy_eV_per_atom": 4.17, "band_gap_eV": 3.23, "gap_is_direct": true, "least_direct_gap_eV": 3.23, "density_g_per_cm3": 5.01, "volume_Å3_per_atom": 13.22, "magnetic_order": "none", "formation_energy_with_spin_orbit_eV_per_atom": -1.739, "band_gap_with_spin_orbit_eV": 3.24, "least_direct_gap_with_spin_orbit_eV": 3.24, "dimensions_of_bonding": 3, "is_polar": true, "nearest_neighbours_Å": {"H–O": 0.98, "I–O": 1.83, "Sr–O": 2.5}, "neighbours": {"Sr1": "10 O at 2.53 to 3.22 Å [2 more O at 3.35 to 3.40 Å]", "Sr2": "11 O at 2.50 to 3.29 Å [1 more O at 3.45 Å]", "H": "1 O at 0.98 Å, facing 1 O at 1.96 Å (O–H···O 162°)", "I": "6 O (5 at 1.83 to 1.87 and 1 at 2.10 Å)", "O1 and O3": "1 I at 1.83 to 1.87 Å and 3 Sr at 2.53 to 3.04 Å", "O2": "1 H at 0.98 Å, 1 I at 2.10 Å and 3 Sr (1 at 2.50, 1 at 2.68 and 1 at 3.10 Å)", "O4": "1 I at 1.87 Å and 4 Sr (3 at 2.65 to 2.77 and 1 at 3.21 Å)", "O5": "1 I at 1.87 Å and 4 Sr at 2.67 to 3.06 Å", "O6": "1 I at 1.84 Å and 4 Sr (2 at 2.53 to 2.68 and 2 at 3.22 to 3.29 Å)"}, "shortest_distances_of_other_pairs_Å": {"Sr–I": 3.45, "Sr–Sr": 3.89}, "lowest_mixture_of_other_formulas": [{"formula": "Sr5I2O12", "space_group": "Pnma", "share_of_atoms": 0.713, "formation_energy_eV_per_atom": -2.079, "structure_is_by_analogy": true}, {"formula": "Sr(IO3)2·6H2O", "space_group": "Fdd2", "share_of_atoms": 0.225, "formation_energy_eV_per_atom": -1.077, "structure_is_by_analogy": true}, {"formula": "Sr(IO3)2", "space_group": "P-1", "share_of_atoms": 0.037, "formation_energy_eV_per_atom": -1.135}, {"formula": "O2", "space_group": "C2/m", "share_of_atoms": 0.025, "formation_energy_eV_per_atom": -0.028, "structure_is_from": "the Materials Project"}], "energy_above_that_mixture_meV_per_atom": 19}, "structure": {"cell": {"a": 5.353, "b": 5.74, "c": 5.742, "alpha": 61.59, "beta": 64.72, "gamma": 61.97}, "sites": [["Sr", "1a", 0, 0, 0], ["Sr", "1a", 0.4774, 0.5414, 0.5203], ["H", "1a", 0.8507, 0.5566, 0.9596], ["I", "1a", 0.2387, 0.268, 0.2614], ["O", "1a", 0.0173, 0.5524, 0.4136], ["O", "1a", 0.0473, 0.5478, 0.9332], ["O", "1a", 0.4044, 0.0325, 0.549], ["O", "1a", 0.449, 0.0098, 0.0765], ["O", "1a", 0.518, 0.4483, 0.0382], ["O", "1a", 0.9284, 0.1371, 0.4152]], "relaxed_in": "r²SCAN", "before_relaxation": {"source": "a calculated one from the Alexandria database", "space_group": "P1", "cell": {"a": 5.39, "b": 5.826, "c": 5.859, "alpha": 62.29, "beta": 64.61, "gamma": 62.63}, "sites": [["Sr", "1a", 0, 0, 0], ["Sr", "1a", 0.4753, 0.5543, 0.5193], ["H", "1a", 0.8549, 0.5482, 0.9621], ["I", "1a", 0.2375, 0.2726, 0.2587], ["O", "1a", 0.0276, 0.5641, 0.3995], ["O", "1a", 0.0508, 0.5477, 0.9303], ["O", "1a", 0.3936, 0.0445, 0.547], ["O", "1a", 0.441, 0.0041, 0.0871], ["O", "1a", 0.5291, 0.4395, 0.0275], ["O", "1a", 0.9146, 0.1571, 0.4094]]}}, "notes_on_the_results": {"notes": ["Through its 10 O, Sr1 shares faces with 4 Sr and 2 I, edges with 2 Sr and 2 I, and corners with 8 Sr. Through its 11 O, Sr2 shares faces with 4 Sr and 3 I, edges with 2 Sr and 1 I, and corners with 10 Sr. Through its 6 O, I shares faces with 5 Sr, and edges with 3 Sr.", "The formation energy is relative to fcc Sr (ferromagnetic in r²SCAN, unlike the real metal; the moments lower that metal by about 8 meV per Sr atom), H₂ molecules, solid I₂ and O₂ molecules.", "The relaxed crystal is itself among the listed phases, one from Alexandria.", "No moments survive from a start with parallel spins.", "The band gap is direct, at Γ."]}, "run_times": {"relaxation_and_ground_state": ["The learned potential PET-MAD, first guess at the structure, which DFT may not use (10 atoms): 9 s on 4 vCPUs (AMD EPYC).", "r²SCAN single point, 2 runs (10 atoms): 9 s (48 k-points) and 25 s (80 k-points, spin-polarised) on 4 vCPUs (Intel Xeon).", "r²SCAN single point (10 atoms, 7×7×7 k-mesh): 15 s on 16 vCPUs (Intel Xeon).", "r²SCAN relaxation (10 atoms, 80 k-points, 7 steps): 6 s on 16 vCPUs (AMD EPYC).", "r²SCAN single point with band energies (10 atoms, 80 k-points, bands at 245 k-points): 8 s on 16 vCPUs (AMD EPYC).", "r²SCAN single point with band energies (10 atoms, 80 k-points, bands at 22 k-points): 18 s on 4 vCPUs (Intel Xeon).", "r²SCAN+SOC single point with band energies (10 atoms, 48 k-points, bands at 14 k-points): 7 s on 16 vCPUs (AMD EPYC).", "Together these used 14 vCPU-minutes."]}}